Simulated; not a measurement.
{"formula": "BaLaIn", "space_group": "P4/nmm", "property": "magnetic moments under pressure", "method": {"name": "r²SCAN, from cells of slightly less and more volume with the shape and atoms relaxed, at 0 K", "program": "dft", "known_error": "In our tests of r²SCAN on three strongly magnetic metals, the net moment's fall with pressure was within 12% of the measured one in two of them, but three times too small in YFe₂, and in 29 crystals whose d ln m/d ln V was 1 or more, another meta-GGA found no magnetic order in half, and typically differed by a factor of two in the rest."}, "notes": ["The remaining notes are on the crystal's structure and ground state.", "r²SCAN can give a metal moments that are too large, or that the real one lacks, and can choose the wrong order."], "values": {"log_moment_slope_with_log_volume": 0.36, "hydrostatic_bulk_modulus_GPa": null}, "structure": {"origin_choice": 2, "cell": {"a": 4.216, "c": 13.836}, "sites": [["Ba", "2c", 0.25, 0.25, 0.143], ["La", "2c", 0.25, 0.25, 0.4161], ["In", "2c", 0.25, 0.25, 0.697]], "relaxed_in": "r²SCAN", "starting_structure": "a calculated one from the Alexandria database"}, "ground_state": {"method": "r²SCAN", "program": "dft", "energy_above_hull_meV_per_atom": 39, "magnetic_order": "antiferromagnetic"}, "notes_on_the_results": {"notes": ["With 2% less and more volume (steps of 0.02 in ln V), and the shape and atoms relaxed, in the same magnetic order, the pressure changes by +0.45 and −0.42 GPa, which is a bulk modulus of 21.6 GPa. Each 1% of volume changes a by 0.27% and c by 0.47%. Since layers, chains and molecules are too easily squeezed without dispersion forces, that modulus can't be trusted, and nor can a slope per GPa, so neither counts as a result.", "The integral of the spin density's size, which is 0.36 μB per atom, changes by −0.82% when squeezed and by +0.62% when stretched, so d ln m/d ln V is 0.36.", "The remaining notes are on the crystal's structure and ground state.", "The crystal's relaxation began in space group Pmmn with 6 atoms in the primitive cell, and ended within 0.03 Å of the higher symmetry of space group P4/nmm.", "Another structure of this formula, one from Alexandria in space group P4/nmm too but with its atoms arranged differently, lies 18 meV per atom below the crystal."]}, "run_times": {"this_property": ["r²SCAN relaxation in a fixed cell, 8 runs (12 atoms, 252 k-points, spin-polarised): from 59 s to 2.5 min (both of those: 4 steps) on 16 vCPUs, summing to 12 min."]}}